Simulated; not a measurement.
{"formula": "NpO2F2", "space_group": "R-3m", "property": "infrared spectrum", "method": {"name": "r²SCAN+rVV10, from the harmonic vibrations at Γ and the Born charges, with those charges from Berry phases, and with the electronic permittivity in HSE06", "program": "dft", "known_error": "In our tests of r²SCAN on 200 measured infrared and Raman lines of 41 crystals, half of the frequencies were within 1.6% and nine in ten within 7%, soft ones worst, but no intensity was compared with a measurement; none of those tests was on a magnet."}, "notes": ["In our tests HSE06's electronic permittivity was 5% below the measured one in MnO, and 7 to 25% below PBEsol+U's in four oxides.", "By symmetry, the optical modes are 2A1g + 2Eg, seen in Raman spectra alone; and 2A2u + 2Eu, seen in infrared spectra alone.", "Only a few kinds of bond are examined in naming a mode's motion, so it may also stretch others.", "The magnetic order has less symmetry than the atoms, and the modes are averaged over its domains, so any splitting that it causes is left out.", "The lines are at their harmonic, transverse frequencies. Stability away from Γ wasn't calculated. Intensities are areas, averaged over directions and for a mole of the formula as it's written. A relative one has the largest as 100, and is null where symmetry forbids the line. Brackets give the direction of the field that is absorbed. Only the main shares of the kinetic energy are given.", "The remaining notes are on the crystal's structure and ground state.", "A partly filled 5f shell has several states in r²SCAN, and a calculation can end in one that is up to 0.1 eV per atom above the lowest, with another gap and another ranking of the magnetic orders.", "The ground state's moments on neptunium are the spins alone, without the orbital moments that spin–orbit coupling brings. The real moments on neptunium, and their order, may be quite different, or they may vanish.", "r²SCAN puts the filled 5f levels of neptunium too high and the empty ones too low, so the real gap may be much wider than r²SCAN's, as it was by 1.5 to 2 eV in our tests of three dioxides.", "The ground state's two gaps alone don't show whether spin–orbit coupling has inverted the bands.", "With spin–orbit coupling a gap in r²SCAN+rVV10 is usually too narrow, unless the bands are inverted, so it needn't be nearer the real one than the gap without.", "r²SCAN+rVV10 can choose the wrong magnetic order, or give one to a crystal that really has none."], "caution": "Some of these results are doubtful; see the notes after them.", "structure": {"cell": {"a": 4.176, "c": 15.014}, "sites": [["Np", "3a", 0, 0, 0], ["O", "6c", 0, 0, 0.1151], ["F", "6c", 0, 0, 0.335]], "relaxed_in": "r²SCAN+rVV10", "starting_structure": "a calculated one from the Materials Project"}, "values": {"infrared_active_lines": 4, "strongest_line_cm-1": 994, "its_intensity_km_per_mol": 676, "total_intensity_km_per_mol": 1589, "highest_polar_longitudinal_frequency_cm-1": 1071, "lines": [{"frequency_cm-1": 95, "symmetry": "A1g", "relative_intensity": null, "raman_active": true, "kinetic_energy": "F 100%"}, {"frequency_cm-1": 192, "symmetry": "Eg", "relative_intensity": null, "raman_active": true, "kinetic_energy": "O 100%", "motion": "turns NpO₂ groups"}, {"frequency_cm-1": 212, "symmetry": "A2u (∥ c)", "relative_intensity": 1, "raman_active": false, "kinetic_energy": "F 88%"}, {"frequency_cm-1": 249, "symmetry": "Eu (⊥ c)", "relative_intensity": 95, "raman_active": false, "kinetic_energy": "F 84%", "motion": "stretches Np–F"}, {"frequency_cm-1": 275, "symmetry": "Eu (⊥ c)", "relative_intensity": 39, "raman_active": false, "kinetic_energy": "O 80%, Np 16%", "motion": "bends NpO₂ groups"}, {"frequency_cm-1": 440, "symmetry": "Eg", "relative_intensity": null, "raman_active": true, "kinetic_energy": "F 100%", "motion": "stretches Np–F"}, {"frequency_cm-1": 940, "symmetry": "A1g", "relative_intensity": null, "raman_active": true, "kinetic_energy": "O 100%", "motion": "stretches Np–O symmetrically"}, {"frequency_cm-1": 994, "symmetry": "A2u (∥ c)", "relative_intensity": 100, "raman_active": false, "kinetic_energy": "O 88%", "motion": "stretches Np–O antisymmetrically"}]}, "ground_state": {"method": "r²SCAN+rVV10", "program": "dft", "energy_above_hull_meV_per_atom": 11, "magnetic_order": "antiferromagnetic", "kind_of_order_is_decided_in_this_method": false}, "notes_on_the_results": {"notes": ["The second strongest line, at 249 cm⁻¹, is 95% as strong as the strongest, so a small error could make them change places.", "The Born charges, as means over directions and each element's atoms, are 4.68 for Np, −1.00 for O and −1.34 for F. A line's dipole needn't follow from the mean Born charges, since their principal values run from −2.16 to −0.42 for O and from −1.84 to −0.34 for F.", "Spin–orbit coupling may invert the bands, and these values, which leave it out, could then be far off.", "The remaining notes are on the crystal's structure and ground state.", "The crystal lies 11 meV per atom above another structure of this formula, one from the Materials Project in space group R-3m too, with much the same sites.", "The magnetic order is undecided, since the lowest states are too close to rank with confidence.", "The pattern of the opposed spins is in doubt, since the order that was lowest in rougher runs seems to lack a change of structure by which the ground state gained.", "In its magnetic order, a distortion strains the crystal by up to 0.8%, which is averaged out in the structure that is given."]}, "run_times": {"this_property": ["r²SCAN+rVV10 finite-difference Γ-point phonons with their ground state (20 atoms, 81 k-points, spin-polarised): 70 min on 16 vCPUs (AMD EPYC).", "r²SCAN+rVV10 single point with Berry-phase polarisation, 21 runs (20 atoms, 9×9×9 k-mesh, spin-polarised): 6.8 to 26 min each on 16 vCPUs (AMD EPYC), summing to 5.5 h.", "r²SCAN+rVV10 single point with Berry-phase polarisation, with its SCF unconverged (20 atoms, 9×9×9 k-mesh, spin-polarised): 32 min on 16 vCPUs (AMD EPYC).", "HSE06 single point (20 atoms, 36 k-points, spin-polarised): 9.8 min on 16 vCPUs (AMD EPYC).", "HSE06 DFPT permittivity and Born charges with their ground state (20 atoms, 36 k-points, spin-polarised): 29 min on 32 vCPUs (Intel Xeon).", "Together these used 133 vCPU-hours."]}}